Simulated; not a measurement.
{"formula": "LiAl", "space_group": "Fd-3m", "property": "relaxed structure and ground state", "method": {"name": "rev-vdW-DF2", "program": "VASP 6.6.1", "in_general": "The crystal is relaxed with density functional theory in VASP, a plane-wave PAW code, using rev-vdW-DF2, a nonlocal van der Waals functional, with spin. DFT starts from a learned potential's guess (PET-MAD or PET-OMat) where that lies near the starting structure, and from the starting structure too where the guess goes far. A few collinear magnetic orders are tried wherever a moment survives, and the relaxation keeps the starting symmetry unless such an order lowers it. All this is at 0 K, for perfectly ordered crystals, without zero-point energy, spin–orbit coupling or a Hubbard U. VASP gives the energies, forces and stresses, and our own optimiser moves the atoms and the cell, with the stress corrected for the finite cutoff."}, "structure": {"origin_choice": 2, "cell": {"a": 6.343}, "sites": [["Li", "8a", 0.125, 0.125, 0.125], ["Al", "8b", 0.375, 0.375, 0.375]], "relaxed_in": "rev-vdW-DF2", "starting_structure": "a calculated one from the Materials Project", "before_relaxation": {"space_group": "Fd-3m", "origin_choice": 2, "cell": {"a": 6.327}, "sites": [["Li", "8a", 0.125, 0.125, 0.125], ["Al", "8b", 0.375, 0.375, 0.375]]}}, "values": {"volume_Å3_per_atom": 15.95, "density_g_per_cm3": 1.77, "formation_energy_eV_per_atom": -0.201, "band_gap_eV": 0.0, "magnetic_order": "none"}, "notes_on_the_results": {"notes": ["Relaxed LiAl: space group Fd-3m, 4 atoms in the primitive cell, 15.95 Å³ per atom, 1.77 g/cm³", "Neighbours: Li has 4 Li at 2.75 Å and 10 Al (4 at 2.75 and 6 at 3.17 Å). Al has 4 Al at 2.75 Å and 10 Li (4 at 2.75 and 6 at 3.17 Å).", "Formation energy: −0.201 eV per atom, from bcc Li (space group Im-3m) and fcc Al (space group Fm-3m).", "Magnetism: no moments survive from a start with parallel spins.", "Band gap (rev-vdW-DF2): none, as the valence and conduction bands overlap, by at least 0.46 eV. The density of states at the Fermi level, averaged over about 0.1 eV, is 0.20 per eV per atom."]}, "run_times": {"this_calculation": ["VASP, rev-vdW-DF2 single point (4 atoms, 4×4×4 k-mesh, spin-polarised, light settings): 10 s on 16 vCPUs (Intel Xeon).", "The learned potential PET-OMat, finite-difference Hessian to precondition DFT's relaxation, 2 runs (4 atoms): 12 to 15 s each on 4 vCPUs (AMD EPYC).", "VASP, rev-vdW-DF2 relaxation, 2 runs (4 atoms, 3 steps): 24 s (7×7×7 k-mesh) and 43 s (12×12×12 k-mesh) on 16 vCPUs (Intel Xeon).", "VASP, rev-vdW-DF2 single point with band energies (4 atoms, 9×9×9 k-mesh, bands at 290 k-points): 48 s on 16 vCPUs (AMD EPYC).", "Together these used 35 vCPU-minutes."]}}